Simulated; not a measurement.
{"formula": "Pt6InSn", "space_group": "P4/mmm", "property": "plasma frequency and Fermi velocity", "method": {"name": "r²SCAN", "program": "The DFT code and BoltzTraP2 26.3.1", "known_error": "In our tests on 28 metals, its plasma frequencies missed the measured ones by 13% in the median and were mostly too high, most of all in the magnets Fe and FeSn, at 1.7 and 2.6 times the measured."}, "notes": ["BoltzTraP2 interpolated the bands from 369 irreducible k-points. The sums over the Fermi surface are at 300 K, without spin–orbit coupling. The plasma frequency is Drude's, unscreened. All electrons are taken to have one mean free path λ, which isn't calculated. Correlations that make electrons heavier are left out."], "values": {"plasma_frequency_eV": 2.89, "rms_fermi_velocity_1e5_m_per_s": 3.12, "resistivity_times_mean_free_path_1e-16_ohm_m2": 19.5, "lowest_plasma_frequency_eV": 2.86, "highest_plasma_frequency_eV": 2.9, "resistivity_times_mean_free_path_along_best_axis_1e-16_ohm_m2": 19.3, "resistivity_times_mean_free_path_along_worst_axis_1e-16_ohm_m2": 19.9}, "structure": {"cell": {"a": 4.017, "c": 8.039}, "sites": [["Pt", "1a", 0, 0, 0], ["Pt", "1b", 0, 0, 0.5], ["Pt", "4i", 0, 0.5, 0.2505], ["In", "1c", 0.5, 0.5, 0], ["Sn", "1d", 0.5, 0.5, 0.5]], "relaxed_in": "r²SCAN", "starting_structure": "a calculated one from the Alexandria database"}, "ground_state": {"method": "r²SCAN", "program": "dft", "energy_above_hull_meV_per_atom": 0, "magnetic_order": "none"}, "notes_on_the_results": {"notes": ["The plasma frequency is 2.90 eV in the ab plane and 2.86 along c, with a root mean square of 2.89. On their own k-mesh, these sums have 0.53 states per eV and atom at the Fermi level.", "The resistivity times λ is 19.3 × 10⁻¹⁶ Ω m² in the ab plane and 19.9 along c, with a harmonic mean of 19.5."]}, "run_times": {"this_property": ["r²SCAN single point with band energies, 2 runs (8 atoms, 384 k-points): 16 s (bands at 65 k-points) and 20 s (bands at 160 k-points) on 4 vCPUs (AMD EPYC).", "r²SCAN single point with band energies, 3 runs (8 atoms, 384 k-points): from 13 s to 16 s (both of those: bands at 320 k-points) on 16 vCPUs (AMD EPYC), summing to 45 s.", "BoltzTraP2, band interpolation and Boltzmann transport, 3 runs (8 atoms, 8 bands): from 4 s (65 irreducible k-points) to 6 s (369 irreducible k-points) on 4 vCPUs (AMD EPYC), summing to 14 s.", "Together these used 15 vCPU-minutes."]}}